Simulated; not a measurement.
{"formula": "Au2HfAl", "space_group": "Fm-3m", "property": "relaxed structure and ground state", "method": {"name": "PBE0", "program": "dft", "in_general": "The crystal is relaxed with density functional theory in a plane-wave PAW code, using PBE0, a hybrid functional with a quarter of exact exchange, with spin. DFT starts from a learned potential's guess (PET-MAD or PET-OMat) where that lies near the starting structure, and from the starting structure too where the guess goes far. A few collinear magnetic orders are tried wherever a moment survives, and the relaxation keeps the starting symmetry unless such an order lowers it. All this is at 0 K, for perfectly ordered crystals, without zero-point energy, spin–orbit coupling, a Hubbard U or long-range dispersion forces. Here r²SCAN relaxes each crystal first and searches its magnetic orders. PBE0 then relaxes it again on a coarser k-mesh, and its energy is corrected to the usual mesh by the change that r²SCAN shows between the two. In HSE06, where we tested it, that leaves an error of about 2 meV per atom in an insulator, and up to 20 in a metal. Where both functionals give a crystal no moments and a gap of over 0.15 eV, and r²SCAN shows that the coarser mesh displaces its structure, that is corrected in the same way."}, "notes": ["PBE0 began from r²SCAN's result, and ran on a coarser k-mesh. Its energy is corrected to the usual mesh by the change that r²SCAN shows between the two, which in a metal leaves it uncertain by 5 to 20 meV per atom."], "structure": {"cell": {"a": 6.581}, "sites": [["Au", "8c", 0.25, 0.25, 0.25], ["Hf", "4a", 0, 0, 0], ["Al", "4b", 0.5, 0.5, 0.5]], "relaxed_in": "PBE0", "starting_structure": "a calculated one from the Materials Project", "before_relaxation": {"space_group": "Fm-3m", "cell": {"a": 6.624}, "sites": [["Au", "8c", 0.25, 0.25, 0.25], ["Hf", "4a", 0, 0, 0], ["Al", "4b", 0.5, 0.5, 0.5]]}}, "values": {"volume_Å3_per_atom": 17.81, "density_g_per_cm3": 13.97, "formation_energy_eV_per_atom": -0.526, "band_gap_eV": 0.0, "magnetic_order": "none"}, "notes_on_the_results": {"notes": ["Relaxed Au₂HfAl: space group Fm-3m, 4 atoms in the primitive cell, 17.81 Å³ per atom, 13.97 g/cm³", "Neighbours: Au has 4 Al at 2.85 Å, 4 Hf at 2.85 Å and 6 Au at 3.29 Å. Hf has 8 Au at 2.85 Å and 6 Al at 3.29 Å. Al has 8 Au at 2.85 Å and 6 Hf at 3.29 Å.", "Formation energy: −0.526 eV per atom, from fcc Au (space group Fm-3m), hcp Hf (space group P6_3/mmc) and fcc Al (space group Fm-3m).", "Magnetism: no moments. No lower state with moments came from a search in r²SCAN.", "r²SCAN had relaxed the crystal to 17.75 Å³ per atom.", "Band gap (PBE0): none, so it is a metal."]}, "run_times": {"this_calculation": ["r²SCAN single point, 6 runs (4 atoms): from 5 s (432 k-points, spin-polarised, light settings) to 7 s (14×14×14 k-mesh) on 4 vCPUs (AMD EPYC), summing to 35 s.", "r²SCAN relaxation, 2 runs (4 atoms, 4 steps): 7 s (8×8×8 k-mesh) and 17 s (14×14×14 k-mesh) on 4 vCPUs (AMD EPYC).", "PBE0 relaxation (4 atoms, 7×7×7 k-mesh, 4 steps): 57 s on 16 vCPUs (AMD EPYC).", "Together these used 19 vCPU-minutes."]}}